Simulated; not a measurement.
{"formula": "BiSc5Te4", "space_group": "Immm", "property": "plasma frequency and Fermi velocity", "method": {"name": "r²SCAN+rVV10", "program": "The DFT code and BoltzTraP2 26.3.1", "known_error": "In our tests on 28 metals, its plasma frequencies missed the measured ones by 13% in the median and were mostly too high, most of all in the magnets Fe and FeSn, at 1.7 and 2.6 times the measured."}, "notes": ["BoltzTraP2 interpolated the bands from 7623 irreducible k-points. The sums over the Fermi surface are at 300 K, without spin–orbit coupling. The plasma frequency is Drude's, unscreened. All electrons are taken to have one mean free path λ, which isn't calculated. Correlations that make electrons heavier are left out."], "values": {"plasma_frequency_eV": 4.27, "rms_fermi_velocity_1e5_m_per_s": 5.21, "resistivity_times_mean_free_path_1e-16_ohm_m2": 14.7, "lowest_plasma_frequency_eV": 3.92, "highest_plasma_frequency_eV": 4.67, "resistivity_times_mean_free_path_along_best_axis_1e-16_ohm_m2": 12.6, "resistivity_times_mean_free_path_along_worst_axis_1e-16_ohm_m2": 16.9}, "structure": {"cell": {"a": 4.159, "b": 5.881, "c": 20.826}, "sites": [["Bi", "2a", 0, 0, 0], ["Sc", "2d", 0.5, 0, 0.5], ["Sc", "4j", 0.5, 0, 0.1007], ["Sc", "4j", 0.5, 0, 0.3], ["Te", "4i", 0, 0, 0.2006], ["Te", "4i", 0, 0, 0.3997]], "relaxed_in": "r²SCAN+rVV10", "starting_structure": "a calculated one from the Alexandria database"}, "ground_state": {"method": "r²SCAN+rVV10", "program": "dft", "energy_above_hull_meV_per_atom": 61, "magnetic_order": "none"}, "notes_on_the_results": {"notes": ["The plasma frequency is 4.67 eV along b, 4.18 along a and 3.92 along c, with a root mean square of 4.27. On their own k-mesh, these sums have 0.66 states per eV and atom at the Fermi level.", "The resistivity times λ is 12.6 × 10⁻¹⁶ Ω m² along b, 15.1 along a and 16.9 along c, with a harmonic mean of 14.7."]}, "run_times": {"this_property": ["r²SCAN+rVV10 single point with band energies, 16 runs (10 atoms, 240 k-points): from 10 s (bands at 166 k-points) to 60 s (bands at 1,525 k-points) on 16 vCPUs (AMD EPYC), summing to 9.5 min.", "BoltzTraP2, band interpolation and Boltzmann transport, 5 runs (10 atoms, 9 bands): from 5 s (166 irreducible k-points) to 57 s (2,645 irreducible k-points) on 4 vCPUs (AMD EPYC), summing to 87 s.", "BoltzTraP2, band interpolation and Boltzmann transport (10 atoms, 9 bands, 7,623 irreducible k-points): 2.9 min on 32 vCPUs (Intel Xeon).", "Together these used 4.2 vCPU-hours."]}}